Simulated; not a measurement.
{"formula": "K3Ac2BiSe6", "space_group": "C2/m", "property": "refractive index and optical absorption", "method": {"name": "r²SCAN with spin–orbit coupling, by independent particles, with the shift that would give HSE06's gap without the coupling, and without excitons, local fields or phonons", "program": "dft", "known_error": "In our tests it missed 15 measured gaps of compounds of Tl, Pb or Bi by 0.4 eV on average, mostly too low, and eight refractive indices were 4% too high."}, "notes": ["Each transition is smeared by 0.1 eV, which limits how well an onset is placed.", "The remaining notes are on the crystal's structure and ground state.", "Without spin–orbit coupling, the gap in r²SCAN+rVV10 of a compound of Pb, Bi or Po can be far wider than the real one, as it is in PbTe and Bi₂Te₃.", "With spin–orbit coupling a gap in r²SCAN+rVV10 is usually too narrow, so it needn't be nearer the real one than the gap without."], "structure": {"cell": {"a": 7.715, "b": 13.362, "c": 8.024, "beta": 108.72}, "sites": [["K", "2a", 0, 0, 0], ["K", "4g", 0, 0.3337, 0], ["Bi", "2d", 0, 0.5, 0.5], ["Ac", "4h", 0, 0.1667, 0.5], ["Se", "4i", 0.2518, 0, 0.7196], ["Se", "8j", 0.2344, 0.3392, 0.7206]], "relaxed_in": "r²SCAN+rVV10", "starting_structure": "a calculated one from the Alexandria database"}, "values": {"refractive_index_at_long_wavelengths": 2.44, "electronic_permittivity": 5.95, "refractive_index_at_589_nm": 2.73, "refractive_index_at_589_nm_by_polarisation": {"perpendicular to the ab plane": 2.56, "along b": 2.8, "along a": 2.81}, "birefringence_at_long_wavelengths": 0.155, "birefringence_at_589_nm": 0.243, "abbe_number": 4.2, "onset_of_direct_absorption_at_1_per_μm_eV": 2.79, "onset_above_band_gap_eV": 0.02, "onset_of_direct_absorption_at_10_per_μm_eV": 2.79, "direct_absorption_at_589_nm_per_μm": 0, "efficiency_of_an_ideal_solar_cell_0.5_μm_thick_by_direct_absorption_percent": 7.2}, "ground_state": {"method": "r²SCAN+rVV10", "program": "dft", "energy_above_hull_meV_per_atom": 6, "magnetic_order": "none"}, "notes_on_the_results": {"notes": ["Every transition is moved up by 0.36 eV, which without the coupling would make the least direct gap 3.63 eV, as in HSE06. The coupling narrows r²SCAN's least direct gap by 0.83 eV, to 2.43 eV, which the shift makes 2.79 eV. It narrows r²SCAN's band gap by 0.77 eV, and the same change turns the 3.54 eV in HSE06 into 2.77 eV.", "Up to 10 eV, the mean ε₂, smoothed by 0.1 eV, has peaks of 6.4 at 3.4 eV, 9.7 at 4.7 eV and 6.3 at 7.0 eV.", "Sunlight (AM1.5G) offers 3.4 mA/cm² above the band gap of 2.77 eV, of which a film 500 nm thick on a mirror, with no reflection at its front, absorbs 3.2. With only the radiative loss of a perfect absorber with that gap, a film's efficiency would be 7.2%.", "Without the coupling, by the same functional and shift, absorption would reach 1 per μm at 3.63 eV, which is 0.09 eV above its band gap of 3.54 eV; the index at 589 nm would be 2.58; the Abbe number would be 9.3; a film's efficiency would be 0.8%."]}, "run_times": {"this_property": ["r²SCAN single point, 2 runs (12 atoms): 29 s (3×3×3 k-mesh) and 51 s (96 k-points) on 4 vCPUs (Intel Xeon).", "r²SCAN single point with band energies, 2 runs (12 atoms, 3×3×3 k-mesh): 8 s (bands at 58 k-points) and 24 s (bands at 81 k-points) on 16 vCPUs.", "r²SCAN single point with band energies (12 atoms, 3×3×3 k-mesh, bands at 15 k-points): 35 s on 4 vCPUs (Intel Xeon).", "HSE06 single point with band energies (12 atoms, 18 k-points, bands at 8 k-points): 44 s on 32 vCPUs (Intel Xeon).", "r²SCAN+SOC single point with band energies (12 atoms, 3×3×3 k-mesh, with a search for the band edges over many further k-points): 27 min on 16 vCPUs (Intel Xeon).", "r²SCAN+SOC single point with independent-particle optics (12 atoms, 84 k-points, 672-point k-mesh for the optics, 184 empty bands): 75 min on 32 vCPUs (Intel Xeon).", "r²SCAN single point with independent-particle optics (12 atoms, 84 k-points, 672-point k-mesh for the optics, 92 empty bands): 4.3 min on 16 vCPUs (Intel Xeon).", "r²SCAN single point with independent-particle optics (12 atoms, 45 k-points, 92 empty bands, k·p interpolation between the k-points): 18 min on 4 vCPUs (Intel Xeon).", "Together these used 51 vCPU-hours."]}}